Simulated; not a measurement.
{"formula": "Mg3MnO2(BO3)2", "space_group": "C2/m", "property": "electronic permittivity and Born charges", "method": {"name": "HSE06 perturbation theory, with the ions held, on the structure from r²SCAN+U (U = 1.7 eV on Mn), in its magnetic order", "program": "dft", "known_error": "In our tests of HSE06 on 15 magnetic insulators, beside four in which it gave no value or didn't finish, the electronic permittivity was typically 6% from the measured one, and no crystal's mean error was much over 10%, except in two compounds of Eu, whose values were 20 and 51% too high."}, "notes": ["The indices and the reflectance, at normal incidence, hold well below the gap and above the vibrations, and the polarisability is by Clausius and Mossotti's relation. A single permittivity is a mean over directions, and the single index and the reflectance follow from the mean electronic permittivity. The principal indices are listed lowest first, and the birefringence is their spread.", "Tensors have x along a and y in the plane of a and b, and a Born tensor is that of the atom at its site's listed position, with a row for each direction of the field. An element's sites are numbered in the structure's order.", "The structure's stability wasn't tested in HSE06.", "The remaining notes are on the crystal's structure and ground state.", "In our tests on oxides, the gap in r²SCAN with a U missed measured ones by 0.5 eV on average, and was about as often too wide as too narrow.", "r²SCAN+U can choose the wrong magnetic order, or give one to a crystal that really has none."], "caution": "The crystal's structure or ground state is in some doubt; see the notes after the results.", "structure": {"cell": {"a": 16.804, "b": 3.001, "c": 5.189, "beta": 90.85}, "sites": [["Mg", "2a", 0, 0, 0], ["Mg", "4i", 0.1839, 0, 0.3351], ["Mn", "2d", 0, 0.5, 0.5], ["B", "4i", 0.352, 0, 0.1626], ["O", "4i", 0.0567, 0, 0.3537], ["O", "4i", 0.3088, 0, 0.3815], ["O", "4i", 0.3244, 0, 0.92], ["O", "4i", 0.4376, 0, 0.1851]], "relaxed_in": "r²SCAN+U (U = 1.7 eV on Mn)", "starting_structure": "a guess, made by putting other elements into another crystal's structure, and relaxing or resizing it with learned potentials"}, "values": {"electronic_permittivity": 3.85, "refractive_index": 1.96, "principal_refractive_indices": [1.809, 1.969, 2.099], "birefringence": 0.29, "reflectance_below_the_gap": 0.106, "electronic_polarisability_Å3_per_formula_unit": 15.2, "electronic_permittivity_tensor": [[3.43, 0, 0.26], [0, 4.41, 0], [0.26, 0, 3.72]], "born_charges_e": [{"site": "Mg1", "mean": 1.96, "tensor": [[1.15, 0, -0.31], [0, 1.95, 0], [-0.42, 0, 2.78]]}, {"site": "Mg2", "mean": 2.31, "tensor": [[2.57, 0, 0.12], [0, 2.0, 0], [-0.18, 0, 2.35]]}, {"site": "Mn", "mean": 3.86, "tensor": [[2.0, 0, 0.84], [0, 6.63, 0], [0.6, 0, 2.95]]}, {"site": "B", "mean": 2.13, "tensor": [[2.92, 0, -0.43], [0, 0.89, 0], [0.8, 0, 2.57]]}, {"site": "O1", "mean": -1.94, "tensor": [[-1.13, 0, 0.2], [0, -3.39, 0], [0.36, 0, -1.3]]}, {"site": "O2", "mean": -1.79, "tensor": [[-2.08, 0, 0.57], [0, -1.29, 0], [0.23, 0, -2.01]]}, {"site": "O3", "mean": -1.95, "tensor": [[-1.76, 0, -0.35], [0, -1.42, 0], [-0.6, 0, -2.67]]}, {"site": "O4", "mean": -1.66, "tensor": [[-2.1, 0, -0.37], [0, -1.09, 0], [-0.7, 0, -1.8]]}]}, "ground_state": {"method": "r²SCAN+U", "program": "dft", "energy_above_hull_meV_per_atom": 0, "magnetic_order": "ferromagnetic", "kind_of_order_is_decided_in_this_method": false}, "notes_on_the_results": {"notes": ["The remaining notes are on the crystal's structure and ground state.", "The magnetic order is undecided, since the lowest states are too close to rank with confidence.", "The gap depends on the order: in r²SCAN+U and on the same k-points, another state, with opposed spins and no net moment, has a gap that is 0.05 eV wider."]}, "run_times": {"this_property": ["HSE06 single point (14 atoms, 36 k-points, spin-polarised): 19 s on 16 vCPUs (AMD EPYC).", "HSE06 DFPT permittivity and Born charges with their ground state (14 atoms, 36 k-points, further k-points of its own for the field's response, spin-polarised): 3.4 min on 16 vCPUs (AMD EPYC).", "Together these used 59 vCPU-minutes."]}}